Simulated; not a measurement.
{"property": "binding of a point defect to a dislocation", "host": "GaN", "host_structure": "wurtzite", "dislocation": "threading edge (a-type) dislocation", "burgers_vector": "1/3⟨11-20⟩, 3.18 Å long", "line": "[0001]", "glide_plane": "{1-100}", "form": "5/7 ring (rings as seen along the line)", "defect": "interstitial Li", "series": ["Interstitials at the threading edge (a-type) dislocation (5/7 ring) in GaN, by defect", "Interstitial Li at the dislocations of GaN, by dislocation"], "definition": "The defect's energy in the perfect crystal less that at its best place found at the core, each over the same cell without it, so that a positive value means attraction. The defect is defined by the atoms added and removed, and may take any shape. The main value has the Fermi level 51% of the way up each method's own gap, which is about as near to the middle as the clean cores stay neutral in HSE06, and on each side the charge that HSE06 makes stable there, among those found. The cores' own bands keep their filling.", "cell": "A periodic cell of 680 atoms, 10.4 Å long along the line, has two straight dislocations of opposite sign. Each lies 17 Å from the nearest other, and the cell was strained to cancel its mean stress, except along the line. One dislocation takes the defect.", "method": "Plane-wave PAW DFT in our DFT code, at 0 K, with no vibrations or spin–orbit coupling. Every run has a cutoff of 330 eV (the middle of its fade, and below the program's default for many elements) and Gaussian smearing of 0.01 eV. r²SCAN relaxed the structures, at its own lattice. The values in HSE06 and a dielectric-dependent r²SCAN hybrid (18.4% exact exchange, which is 1/ε∞ in r²SCAN) are single points on those. Each supercell's energy follows our DFT code's search for lower electronic states, magnetic ones included. The reference is a perfect supercell of 672 atoms with the same length along the line. Forces are under 0.02 eV/Å, at the k-point (¼, ¼, ¼). Charged cells have Kumagai and Oba's correction, with r²SCAN's static permittivity (a mean of 9.9), and the two cells are aligned by the potential at the atoms farthest from the cores. A charge counts only where our own test finds its carriers bound to the defect, and not spread through the cell or along a core. A carrier that only a hybrid's own relaxation would trap is missed.", "search": "At the core the learned potential PET-MAD made 96 relaxations, from unlike hollows and other places and from random leaps. At each charge of the main search another learned potential relaxed 76 starts. In 136 more in all, the interstitial had changed places with a near atom. DFT relaxed 12 structures: the lowest of those, and at other charges its own lowest and some with a bond opened. The perfect crystal was searched likewise, with 2 in DFT.", "known_errors": "This kind of calculation missed its small check against measurements. In Si, r²SCAN binds neutral O 44% and neutral B 90% more strongly than measured, and neutral Au 53% more weakly, though measurements average over sites. A weaker check of sites, mostly against images of nitride alloys, passed with 9 of 10: in eight cases in GaN, AlN and diamond (four from one experiment) r²SCAN puts the solute on the observed side of the core, as its size alone would, and in GaN it picks the dislocation that gathers more Al, but not the one that gathers more Mg. Binding energies in other hosts, and the charge levels, are unchecked. In 15 repeats, a cell with 1.8 times the atoms changed r²SCAN's binding by 0.025 eV (3%) on average, and by up to 0.08 eV (20%) for a charged dopant in GaAs. In 5, a longer line changed it by 0.016 eV (1%) on average. In 29 random cases, two searches from different seeds, one twice as wide and neither with exchanges of atoms, gave main values within 0.05 eV in 25. For a vacancy and an interstitial in SiC they differed by 0.6 and 0.7 eV (19 and 66%). In 6 cases the energy at some charge differed by over 0.1 eV, so the other charges and the levels are less sure. On 67 bindings in 14 semiconductors, r²SCAN in VASP differed by 0.024 eV (2%) on average, and at most by 0.18 eV (43%), for Cu in InP. That leaves out five in which VASP ended in another spin state, and those in which it gave no value. In 58 tests of r²SCAN, PBEsol and RPBE on small cells, these settings gave forces within 0.5% of those at 600 eV with the default cores.", "charge": {"at_the_core": 1, "in_the_perfect_crystal": 1}, "binding_energy_eV": {"r²SCAN": 1.87, "HSE06": 1.79, "dielectric-dependent r²SCAN hybrid": 1.99}, "agreement": "All find attraction. They span 0.20 eV, or 11% of their mean size.", "by_charge": {"+3": {"r²SCAN at the core": "changes the other dislocation's bonds, probably by passing carriers to it", "r²SCAN in the perfect crystal": "not calculated"}, "+1": {"r²SCAN at the core": "2 N at 1.85 Å, 0.0 μB", "r²SCAN in the perfect crystal": "3 N + 6 Ga at 1.95–2.40 Å, 0.0 μB", "binding_eV": {"r²SCAN": 1.87, "HSE06": 1.79}}, "0": {"r²SCAN at the core": "2 N at 1.85 Å, 1.0 μB", "r²SCAN in the perfect crystal": "leaves electrons in a band"}, "−1": {"r²SCAN at the core": "2 N at 1.84 Å, 0.0 μB", "r²SCAN in the perfect crystal": "not calculated"}, "−3": {"r²SCAN at the core": "leaves electrons in a band", "r²SCAN in the perfect crystal": "not calculated"}}, "charge_levels": {"about": "Transitions between the charges that count, in eV above the perfect crystal's valence edge, so with no shallow, hydrogen-like ones. HSE06 has only the charges that r²SCAN makes stable in or near its gap, at the core or in the crystal. The core's are given only within the window in which the clean core stays neutral, as judged by the clean array's bands and by opening a bond to trap two carriers, with like trials of one.", "r²SCAN": {"crystal's_gap": 2.37, "in_the_perfect_crystal": "none found", "window": [1.14, 1.99], "at_the_core": {"+1/0": 1.18, "0/−1": 1.73}, "binding_eV_with_the_Fermi_level_at_the_window's_ends": [1.87, 2.94]}, "HSE06": {"crystal's_gap": 3.21, "in_the_perfect_crystal": "none found", "window": [1.6, 2.8], "at_the_core": {"+1/0": 1.79, "0/−1": 2.27}, "binding_eV_with_the_Fermi_level_at_the_window's_ends": [1.79, 3.33]}}, "by_place": {"about": "r²SCAN's binding at each unlike place that it relaxed, with the charge +1 there and in the perfect crystal.", "columns": ["x from the core's middle (Å)", "y", "the clean site's volume (% over the crystal's)", "nearest atoms", "binding (eV)"], "rows": [[0.0, 0.8, 4.8, "2 N at 1.85 Å", 1.87], [0.0, 1.7, 6.9, "4 N + 1 Ga at 2.02–2.52 Å", 1.1], [0.0, 1.3, 4.8, "2 N + 4 Ga at 2.08–2.53 Å", 1.02]]}, "structures_in_r²SCAN": {"about": "Of the main states. Atoms are given in Å from the guest, with z along the line, and at the core y normal to {1-100}. The crystal's nearest neighbours are 1.95 Å apart. An interstitial's clean site is the six nearest atoms of the clean cell. A Löwdin charge depends on its basis, and suits only a comparison of the two places.", "clean_core": {"period_ang": 5.18, "in_5.18_ang_of_line": {"rings_of_3_4_5_or_7_atoms": {"4": 1, "5": 2, "7": 2}, "atoms_without_their_four_usual_neighbours": {"Ga bonded to 1 Ga and 3 N": 2, "N bonded to 3 Ga and 1 N": 2}}, "shortest_and_longest_bonds_ang": {"Ga–N": [1.87, 2.1], "Ga–Ga": [2.23, 2.23], "N–N": [1.57, 1.57]}, "least_and_greatest_bond_angle_deg": [81, 135]}, "at_the_core": {"ang_from_the_core's_middle": 0.8, "side": "away from the extra half-plane (stretched)", "clean_site's_Voronoi_volume_percent_over_the_crystal's": 4.8, "electron's_potential_energy_at_the_clean_site_over_the_far_atoms'_eV": -0.21, "nearest_atoms": "2 N at 1.85 Å", "host_atoms_that_moved_over_0.3_bonds": 2, "Lowdin_charge_e": 0.82, "moment_added_to_the_cell_muB": 0.0, "charge_correction_eV": 0.05, "atoms": ["Li 0.00 0.00 0.00", "N 1.41 -0.94 -0.75", "N -1.39 -0.97 -0.75", "Ga -2.55 0.34 -0.09", "Ga 2.56 0.37 -0.09", "Ga 1.15 -0.84 2.37", "Ga -1.13 -0.86 2.37", "N -1.86 2.12 -0.69", "Ga 0.01 2.93 -0.07", "N 1.89 2.15 -0.70", "Ga 1.45 -2.70 -0.07", "Ga -1.44 -2.72 -0.07", "Ga 1.45 -1.01 -2.55", "Ga -1.43 -1.04 -2.55", "N -2.49 0.36 1.85", "N 2.50 0.39 1.85", "N 0.01 2.83 1.89"]}, "in_the_perfect_crystal": {"nearest_atoms": "3 N + 6 Ga at 1.95–2.40 Å", "host_atoms_that_moved_over_0.3_bonds": 0, "Lowdin_charge_e": 0.83, "moment_added_to_the_cell_muB": 0.0, "charge_correction_eV": 0.06, "atoms": ["Li 0.00 0.00 0.00", "N 1.56 0.90 0.73", "N -1.56 0.90 0.73", "N 0.00 -1.80 0.73", "Ga 1.68 0.97 -1.28", "Ga -1.68 0.97 -1.28", "Ga 0.00 -1.94 -1.28", "Ga 0.00 1.92 1.44", "Ga 1.66 -0.96 1.44", "Ga -1.66 -0.96 1.44", "N 1.58 -0.91 -1.83", "N 0.00 1.82 -1.83", "N -1.58 -0.91 -1.83"]}}, "run_times": ["r²SCAN relaxation of the host alone in the dipole's cell, with a search for lower electronic states, in our DFT code (680 atoms): 716 s on 32 vCPUs (AMD EPYC).", "a search of a defect's sites and shapes, with the learned potential PET-MAD, 2 runs (672 to 680 atoms): 208 to 498 s each on 16 vCPUs (AMD EPYC).", "r²SCAN relaxation of the defect in the dipole's cell, with a search for lower electronic states, in our DFT code, 12 runs (681 atoms): 954 to 5,442 s each on 32 vCPUs (AMD EPYC, Intel Xeon).", "relaxations with a learned potential, and not DFT, 13 runs (673 to 681 atoms): 6 to 27 s each on one shared H100.", "r²SCAN relaxation of the host after the guest has left, in the dipole's cell, with a search for lower electronic states, in our DFT code, 3 runs (680 atoms): 60 to 71 s each on one H100.", "HSE06 single point of the defect in the dipole's cell, with a search for lower electronic states, in our DFT code, 3 runs (681 atoms): 87 to 106 s each on one H100.", "HSE06 single point of the host alone in the dipole's cell, with a search for lower electronic states, in our DFT code (680 atoms): 82 s on one H200.", "r²SCAN relaxation of carriers that the clean core traps, in the dipole's cell, with a search for lower electronic states, in our DFT code, 8 runs (680 atoms): 849 to 7,930 s each on 32 vCPUs (AMD EPYC, Intel Xeon).", "HSE06 single point of carriers that the clean core traps, in the dipole's cell, with a search for lower electronic states, in our DFT code (680 atoms): 81 s on one H200.", "HSE06 single point of carriers that the clean core traps, in the dipole's cell, with a search for lower electronic states, in our DFT code, which lacked memory, which ended unfinished, 2 runs: 1,115 to 1,373 s each on 60 vCPUs (Intel Xeon).", "HSE06 single point of carriers that the clean core traps, in the dipole's cell, with a search for lower electronic states, in our DFT code (680 atoms): 106 s on one H100.", "HSE06 single point of carriers that the clean core traps, in the dipole's cell, with a search for lower electronic states, in our DFT code (680 atoms): 3,462 s on 32 vCPUs (Intel Xeon).", "dielectric-dependent r²SCAN hybrid single point of the defect in the dipole's cell, with a search for lower electronic states, in our DFT code (681 atoms): 115 s on one H100.", "dielectric-dependent r²SCAN hybrid single point of the host alone in the dipole's cell, with a search for lower electronic states, in our DFT code (680 atoms): 101 s on one H200.", "r²SCAN relaxation of the host alone in the perfect supercell, with a search for lower electronic states, in our DFT code (672 atoms): 531 s on 32 vCPUs (AMD EPYC).", "r²SCAN relaxation of the defect in the perfect supercell, with a search for lower electronic states, in our DFT code, 2 runs (673 atoms): 898 to 1,296 s each on 32 vCPUs (AMD EPYC).", "HSE06 single point of the defect in the perfect supercell, with a search for lower electronic states, in our DFT code (673 atoms): 83 s on one H100.", "HSE06 single point of the host alone in the perfect supercell, with a search for lower electronic states, in our DFT code (672 atoms): 81 s on one H100.", "dielectric-dependent r²SCAN hybrid single point of the defect in the perfect supercell, with a search for lower electronic states, in our DFT code (673 atoms): 112 s on one H100.", "dielectric-dependent r²SCAN hybrid single point of the host alone in the perfect supercell, with a search for lower electronic states, in our DFT code (672 atoms): 99 s on one H200."]}